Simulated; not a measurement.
{"formula": "Au2MnIn", "space_group": "Fm-3m", "property": "relaxed structure and formation energy", "method": {"name": "r²SCAN", "program": "dft", "known_error": "On magnetic metals in our tests, it missed measured formation enthalpies by 0.08 eV per atom and volumes by 2% on average. Its competing phases and elements may have used any of our builds. Put on one zero, their energies agreed within 0.13 meV per atom in nine of ten, but about one magnetic run in fifty ended in another state."}, "notes": ["A learned potential took the relaxation's first steps, and DFT finished it. No distortion of lower symmetry was looked for, except any that an order of spins or orbitals brings, so the crystal may be unstable against one.", "The values with spin–orbit coupling rest on a further run, with no atom moved and the spins started along c. All the others leave it out.", "The hull is built from a list of measured and predicted phases of these elements, in the same method. Most of those were relaxed by a learned potential and then loosely by DFT, which in a few left the potential's cell as it was.", "In our tests the cohesive energies of 22 transition metals missed by 0.4 eV per atom on average, and a compound carries its elements' errors in proportion.", "The states at the Fermi level are averaged over about 0.1 eV.", "Our list of phases has no other structure of this formula, so none was compared.", "r²SCAN can give a metal moments that are too large, or that the real one lacks, and can choose the wrong order."], "caution": "Some of these results are doubtful; see the notes after them.", "values": {"formation_energy_eV_per_atom": -0.254, "energy_above_hull_meV_per_atom": 67, "cohesive_energy_eV_per_atom": 3.37, "band_gap_eV": 0.0, "states_at_fermi_level_per_eV_per_atom": 0.36, "unenhanced_sommerfeld_coefficient_mJ_per_K2_per_mol_of_atoms": 0.85, "density_g_per_cm3": 13.0, "volume_Å3_per_atom": 18.0, "magnetic_order": "ferromagnetic", "kind_of_order_is_decided_in_this_method": false, "net_moment_μB_per_formula_unit": 4.3, "formation_energy_with_spin_orbit_eV_per_atom": -0.261, "band_gap_with_spin_orbit_eV": 0.0, "states_at_fermi_level_with_spin_orbit_per_eV_per_atom": 0.35, "dimensions_of_bonding": 3, "is_polar": false, "nearest_neighbours_Å": {"Au–In": 2.86, "Au–Mn": 2.86}, "neighbours": {"Au": "4 Mn at 2.86 Å, 4 In at 2.86 Å and 6 Au at 3.30 Å", "Mn": "8 Au at 2.86 Å and 6 In at 3.30 Å", "In": "8 Au at 2.86 Å and 6 Mn at 3.30 Å"}, "lowest_mixture_of_other_formulas": [{"formula": "Mn2Au3", "space_group": "I4/mmm", "share_of_atoms": 0.625, "formation_energy_eV_per_atom": -0.326, "structure_is_from": "Alexandria"}, {"formula": "AuIn2", "space_group": "Fm-3m", "share_of_atoms": 0.375, "formation_energy_eV_per_atom": -0.312, "structure_is_from": "the Materials Project"}], "energy_above_that_mixture_meV_per_atom": 67}, "structure": {"cell": {"a": 6.604}, "sites": [["Au", "8c", 0.25, 0.25, 0.25], ["Mn", "4a", 0, 0, 0], ["In", "4b", 0.5, 0.5, 0.5]], "relaxed_in": "r²SCAN", "before_relaxation": {"source": "a calculated one from the Alexandria database", "space_group": "Fm-3m", "cell": {"a": 6.643}, "sites": [["Au", "8c", 0.25, 0.25, 0.25], ["Mn", "4a", 0, 0, 0], ["In", "4b", 0.5, 0.5, 0.5]]}}, "notes_on_the_results": {"notes": ["The formation energy is relative to fcc Au, antiferromagnetic δ-Mn (lower in r²SCAN than its usual form) and tetragonal In.", "The relaxed crystal is itself among the listed phases, one built by analogy with a form of Au₂MnAl.", "The magnetic order is undecided, since the lowest states are too close to rank with confidence."]}, "run_times": {"relaxation_and_ground_state": ["The learned potential PET-OMat, first guess at the structure, which DFT may not use (4 atoms): 8 s on 4 vCPUs (AMD EPYC).", "r²SCAN single point, 7 runs (spin-polarised): from 5 s (4 atoms, 5×5×5 k-mesh) to 21 s (8 atoms, 588 k-points) on 4 vCPUs (AMD EPYC), summing to 78 s.", "r²SCAN single point, 3 runs (16 atoms, spin-polarised): from 9 s (216 k-points, light settings) to 32 s (1,024 k-points) on 16 vCPUs (AMD EPYC), summing to 52 s.", "r²SCAN relaxation (4 atoms, 8×8×8 k-mesh, spin-polarised, 3 steps): 8 s on 4 vCPUs (AMD EPYC).", "r²SCAN relaxation, 5 runs (spin-polarised): from 9 s (4 atoms, 14×14×14 k-mesh, 4 steps) to 47 s (16 atoms, 1,024 k-points, 4 steps) on 16 vCPUs (AMD EPYC), summing to 1.7 min.", "r²SCAN single point with band energies (4 atoms, 16×16×16 k-mesh, bands at 108 k-points, spin-polarised): 24 s on 4 vCPUs (AMD EPYC).", "r²SCAN single point with density of states (4 atoms, 12×12×12 k-mesh, spin-polarised): 14 s on 4 vCPUs (AMD EPYC).", "r²SCAN+SOC single point with density of states (4 atoms, 12×12×12 k-mesh): 20 s on 16 vCPUs (AMD EPYC).", "Together these used 55 vCPU-minutes."]}}